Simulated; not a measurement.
{"formula": "Ba2CrS4", "space_group": "Pnma", "property": "magnetic ground state among collinear orders", "method": {"name": "r²SCAN+rVV10", "program": "dft", "known_error": "On insulators without a U in our tests, it told rightly whether a magnet has a net moment or is an antiferromagnet in 124 of 135, missed measured ordered moments by 0.4 μB on average, and gave an order to 9 of 22 that really have none. Its competing phases and elements may have used one too. Put on one zero, their energies agreed within 0.13 meV per atom in nine of ten, but about one magnetic run in fifty ended in another state."}, "notes": ["The moments are spins alone, and a site's is that within a sphere whose radius is about 0.4 of its atom's shortest bond.", "Without a U, the gap in r²SCAN+rVV10 of a compound with moments on an open d shell can be several times too narrow."], "caution": "Some of these results are doubtful; see the notes after them.", "values": {"magnetic_order": "ferromagnetic", "kind_of_order_is_decided_in_this_method": false, "net_moment_μB_per_formula_unit": 2.0, "magnetisation_T": 0.13, "site_moments_μB": {"Cr": 1.75}, "list_of_orders": [{"order": "parallel spins", "energy_meV_per_magnetic_atom": 0}, {"order": "spins opposed in all of the Cr–Cr pairs at 5.64 Å, half at 6.21 Å and none at 6.70 Å", "energy_meV_per_magnetic_atom": 0.3}, {"order": "spins opposed in none of the Cr–Cr pairs at 5.64 Å, all at 6.21 Å and none at 6.70 Å", "energy_meV_per_magnetic_atom": 0.9}, {"order": "spins opposed in half of the Cr–Cr pairs at 5.64 Å, none at 6.21 Å and all at 6.70 Å", "energy_meV_per_magnetic_atom": 3.8}]}, "structure": {"cell": {"a": 9.053, "b": 6.699, "c": 12.032}, "sites": [["Ba", "4c", 0.0248, 0.25, 0.1696], ["Ba", "4c", 0.3641, 0.25, 0.9067], ["Cr", "4c", 0.2694, 0.25, 0.5736], ["S", "4c", 0.0074, 0.25, 0.8994], ["S", "4c", 0.1931, 0.25, 0.4026], ["S", "8d", 0.1679, 0.5074, 0.6469]], "relaxed_in": "r²SCAN+rVV10", "starting_structure": "a calculated one from the Alexandria database"}, "ground_state": {"method": "r²SCAN+rVV10", "program": "dft", "energy_above_hull_meV_per_atom": 25}, "notes_on_the_results": {"notes": ["By their coarse meshes of k-points, the list's energies can be several meV off.", "The magnetic order is undecided, since the lowest states are too close to rank with confidence. One of them has opposed spins and no net moment, and the values are for another.", "This is the lowest state found from 11 collinear starts. The list's distances and energies, per Cr, are from rougher runs with fewer k-points, on the structure relaxed from parallel spins. With the full k-points, and relaxed only where that promised a gain, the best other state lies 0.3 meV per Cr higher. The gap depends on the order: in r²SCAN+rVV10 and on the same k-points, another state, with opposed spins and no net moment, has a gap that is 0.18 eV wider. In the rougher runs, an opposed order at +4.0 meV per Cr has a gap in r²SCAN+rVV10 that is 0.41 eV wider than parallel spins'. The list leaves out further states, from +4.0 up."]}}